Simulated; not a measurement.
{"formula": "BaGeSe3", "space_group": "Cmce", "property": "relaxed structure and formation energy", "method": {"name": "r²SCAN+rVV10", "program": "dft", "known_error": "On compounds with a large volume per atom in our tests, it missed measured formation enthalpies by 0.06 eV per atom and volumes by 1.7% on average. Its competing phases and elements may have used any of our builds. Put on one zero, their energies agreed within 0.13 meV per atom in nine of ten, but about one magnetic run in fifty ended in another state."}, "notes": ["A learned potential took the relaxation's first steps, and DFT finished it. No distortion of lower symmetry was looked for, except any that an order of spins or orbitals brings, so the crystal may be unstable against one.", "The hull is built from a list of measured and predicted phases of these elements, in the same method. Most of those were relaxed by a learned potential and then loosely by DFT, which in a few left the potential's cell as it was.", "A label such as Se1 counts that element's sites, in the structure's order.", "The formation energy is relative to bcc Ba, diamond Ge and trigonal Se.", "The gap in r²SCAN+rVV10 is typically 20 to 30% too narrow, by our tests."], "structure": {"cell": {"a": 14.535, "b": 12.533, "c": 6.343}, "sites": [["Ba", "8e", 0.25, 0.118, 0.25], ["Ge", "8f", 0, 0.0879, 0.6705], ["Se", "8f", 0, 0.1037, 0.2918], ["Se", "16g", 0.1475, 0.1366, 0.7753]], "relaxed_in": "r²SCAN+rVV10", "before_relaxation": {"source": "a calculated one from the Alexandria database", "space_group": "Cmce", "cell": {"a": 14.617, "b": 12.788, "c": 6.541}, "sites": [["Ba", "8e", 0.25, 0.119, 0.25], ["Ge", "8f", 0, 0.0869, 0.6716], ["Se", "8f", 0, 0.1039, 0.2997], ["Se", "16g", 0.1495, 0.1343, 0.7783]]}}, "values": {"formation_energy_eV_per_atom": -1.177, "energy_above_hull_meV_per_atom": 45, "cohesive_energy_eV_per_atom": 4.06, "band_gap_eV": 1.2, "gap_is_direct": false, "least_direct_gap_eV": 1.44, "density_g_per_cm3": 5.14, "volume_Å3_per_atom": 28.89, "magnetic_order": "none", "dimensions_of_bonding": 3, "is_polar": false, "nearest_neighbours_Å": {"Ge–Se": 2.33, "Ba–Se": 3.37}, "neighbours": {"Ba": "10 Se at 3.37 to 3.66 Å", "Ge": "4 Se (2 at 2.33 and 2 at 2.41 Å) [GeSe₄, with angles of 100, 103, 105 and 134°]", "Se1": "2 Ge at 2.41 Å (80° apart) and 2 Ba at 3.65 Å", "Se2": "1 Ge at 2.33 Å and 4 Ba at 3.37 to 3.66 Å"}, "shortest_distances_of_other_pairs_Å": {"Ge–Ge": 3.09}, "lowest_mixture_of_other_formulas": [{"formula": "Ba2GeSe4", "space_group": "P2_1/m", "share_of_atoms": 0.7, "formation_energy_eV_per_atom": -1.604, "structure_is_from": "the Materials Project"}, {"formula": "GeSe2", "space_group": "I-42d", "share_of_atoms": 0.3, "formation_energy_eV_per_atom": -0.301, "structure_is_from": "the Materials Project"}], "energy_above_that_mixture_meV_per_atom": 36}, "measured": ["Measured on BaSe3Ge (orthorhombic): density 4.98 g/cm³ (x-ray).", "Measured on BaGeSe3 (orthorhombic): density 4.93 g/cm³ (calculated from lattice parameters)."], "notes_on_the_results": {"notes": ["Through its 10 Se, Ba shares faces with 4 Ba, edges with 4 Ba and 4 Ge, and corners with 2 Ba and 4 Ge. Through its 4 Se, Ge shares edges with 4 Ba and 1 Ge, and corners with 4 Ba.", "The crystal lies 45 meV per atom above another structure of this formula, one built by analogy with a form of BaGeS₃, in space group P2_1/c. That structure has a formation energy of −1.222 eV per atom and 29.8 Å³ per atom, and is listed with 40 atoms in its primitive cell. On its own mesh of k-points, that structure's gap is 2.0 eV in r²SCAN+rVV10.", "The relaxed crystal is itself among the listed phases, one from Alexandria.", "No moments survive from a start with parallel spins.", "The band gap is indirect, from a point near k = (0, 0.86, 0) to Γ. The least direct gap lies at Γ. Here k is in the reciprocal axes of the conventional cell."]}, "run_times": {"relaxation_and_ground_state": ["The learned potential PET-MAD, first guess at the structure, which DFT may not use (20 atoms): 20 s on 4 vCPUs (Intel Xeon).", "r²SCAN+rVV10 single point, 2 runs (20 atoms): 34 s (72 k-points) and 57 s (16 k-points, spin-polarised) on 4 vCPUs (Intel Xeon).", "r²SCAN+rVV10 relaxation (20 atoms, 16 k-points, 6 steps): 16 s on 16 vCPUs (Intel Xeon).", "r²SCAN+rVV10 single point with band energies, 3 runs (20 atoms, 16 k-points): from 23 s (bands at 15 k-points) to 75 s (bands at 49 k-points) on 4 vCPUs, summing to 2.3 min.", "Together these used 21 vCPU-minutes."]}}